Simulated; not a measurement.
{"property": "capture of carriers at a defect's level", "host": "monoclinic HfO₂", "formula": "HfO2", "space_group": "P2_1/c", "defect": "C on a site of O next to Ta on a site of Hf", "symbol": "C_O–Ta_Hf", "level": "(+3/+2)", "lies_on": "site 2 of O's 2 kinds (3 Hf at a mean 2.08 Å in the crystal)", "method": "Every value is calculated by DFT, and not measured, in our plane-wave PAW DFT code. Each is under its method's name: the screened hybrid HSE06; DD-r²SCAN, which is r²SCAN with a share of 1/ε∞ = 0.22 of unscreened exact exchange; the middle-range hybrid HISS; or plain r²SCAN, whose gap is too narrow. The cell has 144 sites, on r²SCAN's lattice, with one mean-value k-point and smooth cutoffs centred on 510 eV (HSE06 and HISS) and 540 eV (DD-r²SCAN and r²SCAN). Each charge's start came from a search of many sites, shapes and spins in r²SCAN and HSE06, on an earlier build. HSE06 relaxed those starts. To find two states that a downhill path joins, one charge's structure is then given the other charge and relaxed. Each method relaxed both states at those spins, and followed each along the line through the minima, with closed shells kept unpolarised. Lower electronic states were searched for at both minima's structures, and not at the other points. The points take a looser SCF tolerance than the default, which moved a test's energy by under 0.2 meV. Where the carrier leaves its orbital on the defect, the difference of the two curves is extended as a straight line. Levels have Kumagai and Oba's correction (Phys. Rev. B 89, 195205), and count from that method's own band edges. The ions beyond the cell are added, as a second vibration that a point charge displaces, to the relaxation energies, Huang–Rhys factors, light, barriers and cross-sections. Cross-sections follow Alkauskas, Yan and Van de Walle (Phys. Rev. B 90, 075202), on each method's anharmonic curves. All take HSE06's electron–phonon coupling with the bands within 26 meV of the edge, uncorrected for the cell's charge, and a point charge's Sommerfeld factor at HSE06's harmonic mean mass. That analysis is by our own code. There is no spin–orbit coupling, dispersion term, vibrational entropy or narrowing of the gap by vibrations.", "lab_check": {"result": "This kind missed most of the marks that were set before it was compared with measurements. Only its levels passed. The figures are HSE06's, mostly for Si, Ge and GaN, and no gate oxide or silicon nitride was checked.", "levels": "Passed in HSE06 and DD-r²SCAN, and missed in the other two. 55 of 57 were found, and missed by 0.13 eV on average (10% of the gap), and by up to 0.67. DD-r²SCAN's missed by 0.13, HISS's by 0.18 and r²SCAN's by 0.28. Differences within a host missed by 0.14 eV, which is 90% of their mean size, though those over 0.2 eV had the right sign in 93% of pairs. The only three in oxides (Ga₂O₃ and ZnO) were all about 0.4 eV too shallow (34 to 71% of their depth). HSE06's gaps of GaN and AlN are 8% too narrow, and the other hybrids' 5 to 16% too wide. Oxides' gaps may be further off.", "relaxation_energies": "Missed. 20 were too large by 0.17 eV on average (53% of the measured mean), as an offset and not a factor, and the other hybrids' were larger still. In GaN about 0.07 eV of that comes from how the measured ones are defined. Changes within a host were good to 28%, and those over 0.1 eV had the right sign in 96% of pairs. Ten phonon energies were 37% too low, largely as they leave out the ions beyond the cell.", "light": "Missed. All 16 energies were too low, by 0.45 eV on average (17%; DD-r²SCAN's missed by 12% and HISS's by 11%) and by up to 1.3 in ZnO, though changes over 0.2 eV within a host all had the right sign. Ten widths in GaN were within 11% on average, but their order was unreliable.", "cross_sections": "Missed badly. 30 of 44 got a value. The 16 that release under three times their relaxation energy were off by a median factor of 10, and by up to 10⁵. The other 14 were off by a median factor of about 6,000, and by up to 10¹⁰ or more, nearly all too low, as were all 7 at attractive centres.", "barriers": "Missed. The cross-sections' own had a value for only 11, which missed by 0.02 eV on average, or as much as their size. Of the 16 classical barriers on the curves, 8 were under 0.1 eV, and the rest were 0.12 to 2.3 eV. So a high barrier or a small cross-section here doesn't show that the real capture is slow."}, "known_error": "A random sample, of 69 levels of 25 defects, was repeated in HSE06 in a cell about twice as large, at one k-point. In gaps over 2 eV the levels moved by 0.3% of the gap on average, the relaxation energies by 1.5% of their mean and the barriers by 5% of theirs. In narrower gaps those were 1.3%, 7% and 27%, the last mostly in a few cases. Cross-sections typically moved under twofold, but at worst by over 10⁵ (in Ge). By the later, fuller set of those repeats, about one in nine distances between the minima, and one in seven Huang–Rhys factors, moved by 10% or more. Searching 26 crossings in all coordinates changed their barriers by about 20% of their mean, and lowered 5 by over 0.1 eV. In a small cell, VASP's HSE06 repeated 172 sums of the two relaxation energies to 0.3% of their mean in the wider gaps, and to 0.5% in the narrower. In one more it ended in another electronic state, and was 55% higher. A barrier that rests on an extended curve is rough. Searching 61 defects again, with three times the random moves, found a lower state at 7 of their 183 stable charges (4%).", "definitions": "Q is the mass-weighted distance along the straight line from the higher charge's minimum (x = 0) to the lower's (x = 1). A charge's relaxation energy is its energy at the other's structure above its own minimum. Its phonon energy is from the cell's curvature along Q about that minimum, and its Huang–Rhys factor counts the phonons in its relaxation. A barrier on the curves is the least classical energy at which the two states meet, with the carrier at its band's edge. Tunnelling or a crossing off the line can make a real activation energy far lower, and a repulsive centre's field adds to it. Marcus's is (released − λ)²/4λ, for the mean relaxation energy λ, where the two are within twofold. A capture is inverted if it releases more than the final charge's relaxation energy. Light's energies are vertical ones, between the level and that band's edge. They're given where they lie in the gap and both charges keep the carrier on the defect, and don't show that it glows. A width is at half height, for a Gaussian. It takes one vibration along the line for all those in the cell, and so is narrower than they would give wherever soft and stiff ones both take part. A cross-section is for direct capture by many phonons alone, into one final structure, and is the coefficient over √(3kT/m), with the density-of-states mass. It leaves out capture through excited or hydrogen-like states, other vibrations, Auger capture and light, so a real one can be far larger. The carrier is taken to be in its band, though many oxides trap holes by themselves. A host's atom between the sites, with an empty site beside it, has sometimes just swung aside by about 1 Å, with its bonds whole. A small v is a vacancy.", "notes_with_values_in_HSE06_unless_they_name_another_method": ["In this host HSE06 traps a hole with no defect, about 0.11 eV from its band's edge. So a defect binds one only by as much as its level is deeper than that.", "Some of these results are doubtful; see the notes after them."], "band_gap_eV": {"HSE06": 5.72, "DD-r²SCAN": 6.58, "HISS": 6.58, "r²SCAN": 4.59}, "level_above_valence_band_eV": {"HSE06": 4.08, "DD-r²SCAN": 4.48, "HISS": 4.6, "r²SCAN": 3.34}, "distance_between_the_minima_u½Å": {"HSE06": 1.9, "DD-r²SCAN": 1.89, "HISS": 1.87, "r²SCAN": 1.9}, "longest_move_of_an_atom_Å": {"HSE06": 0.11, "DD-r²SCAN": 0.11, "HISS": 0.1, "r²SCAN": 0.12}, "part_of_each_relaxation_energy_from_ions_beyond_the_cell_eV": 0.28, "states": [{"charge": 3, "net_spin_μB": 0, "structure_in_HSE06": "One Ta lies 0.40 Å from a 7-fold site of Hf, with 6 O at 1.95 to 2.27 Å and 1 C at 2.02 Å. One C lies 0.99 Å from a 3-fold site of O, with 2 O at 1.49 Å, 1 Ta at 2.02 Å and 2 Hf at 2.37 to 2.79 Å. Those two atoms are 2.02 Å apart.", "relaxation_energy_eV": {"HSE06": 0.97, "DD-r²SCAN": 1.0, "HISS": 1.02, "r²SCAN": 0.92}, "phonon_energy_meV": {"HSE06": 40, "DD-r²SCAN": 42, "HISS": 43, "r²SCAN": 39}, "Huang_Rhys_factor": {"HSE06": 20.0, "DD-r²SCAN": 21.0, "HISS": 21.0, "r²SCAN": 20.0}}, {"charge": 2, "net_spin_μB": 1, "structure_in_HSE06": "One Ta lies 0.36 Å from a 7-fold site of Hf, with 1 C at 2.01 Å and 6 O at 2.03 to 2.24 Å. One C lies 0.97 Å from a 3-fold site of O, with 2 O at 1.50 to 1.53 Å, 1 Ta at 2.01 Å and 2 Hf at 2.34 to 2.78 Å. Those two atoms are 2.01 Å apart.", "relaxation_energy_eV": {"HSE06": 0.93, "DD-r²SCAN": 0.98, "HISS": 1.01, "r²SCAN": 0.85}, "phonon_energy_meV": {"HSE06": 39, "DD-r²SCAN": 40, "HISS": 41, "r²SCAN": 37}, "Huang_Rhys_factor": {"HSE06": 20.0, "DD-r²SCAN": 21.0, "HISS": 21.0, "r²SCAN": 19.0}}], "electron_capture": {"reaction": "C_O–Ta_Hf(+3) + e⁻ → C_O–Ta_Hf(+2)", "centre": "attractive", "energy_released_eV": {"HSE06": 1.64, "DD-r²SCAN": 2.1, "HISS": 1.98, "r²SCAN": 1.25}, "barrier_rests_on_an_extended_curve_in": "HSE06, DD-r²SCAN, HISS and r²SCAN", "barrier_on_the_curves_eV": {"r²SCAN": 0.06}, "Marcus's_barrier_eV": {"HSE06": 0.13, "DD-r²SCAN": 0.31, "HISS": 0.23, "r²SCAN": 0.04}, "emitted_light_eV": {"HSE06": 0.71, "DD-r²SCAN": 1.12, "HISS": 0.97, "r²SCAN": 0.4}, "its_width_at_0_K_eV": {"HSE06": 0.51, "DD-r²SCAN": 0.53, "HISS": 0.54}, "absorbed_light_that_frees_the_carrier_eV": {"HSE06": 2.61, "DD-r²SCAN": 3.1, "HISS": 3.0, "r²SCAN": 2.16}, "doubts_on_the_cross_section": "An attractive centre often captures much faster through its hydrogen-like states. A value over 2.7e-14 cm² passes what s-wave scattering allows at 300 K, so it only shows that the capture is very fast.", "direct_multiphonon_cross_section_at_300_K_cm²": {"HSE06": 1e-14, "DD-r²SCAN": 1.3e-16, "HISS": 1e-15, "r²SCAN": 7.6e-14}, "its_range_among_the_hybrids_in_decades": 1.9, "in_HSE06": {"coupling_eV_per_u½Å": 0.028, "coupling_taken_at": "C_O–Ta_Hf(+2)", "Sommerfeld_factor_at_300_K": 31.0, "coefficient_at_300_K_cm³_per_s": 9.3e-08, "cross_section_cm²": {"150 K": 1.1e-14, "450 K": 1.2e-14}, "its_activation_energy_near_300_K_eV": 0.01}}, "hole_capture": {"reaction": "C_O–Ta_Hf(+2) + h⁺ → C_O–Ta_Hf(+3)", "centre": "repulsive", "energy_released_eV": {"HSE06": 4.08, "DD-r²SCAN": 4.48, "HISS": 4.6, "r²SCAN": 3.34}, "barrier_on_the_curves_eV": {"HSE06": "over 2.5", "DD-r²SCAN": "over 2.5", "HISS": "over 2.5"}, "Marcus's_barrier_eV": {"HSE06": "over 2.5", "DD-r²SCAN": "over 2.5", "HISS": "over 2.5", "r²SCAN": 1.71}, "emitted_light_eV": {"HSE06": 3.11, "DD-r²SCAN": 3.48, "HISS": 3.58, "r²SCAN": 2.42}, "its_width_at_0_K_eV": {"HSE06": 0.53, "DD-r²SCAN": 0.54, "HISS": 0.55, "r²SCAN": 0.51}, "absorbed_light_that_frees_the_carrier_eV": {"HSE06": 5.01, "DD-r²SCAN": 5.46, "HISS": 5.6, "r²SCAN": 4.18}, "doubts_on_the_cross_section": "In HSE06 the capture releases over three times its relaxation energy, where one vibration gives far too little, and other routes usually take over. A point charge overstates the repulsion of so heavy or weakly screened a carrier.", "direct_multiphonon_cross_section_at_300_K_cm²": {"HSE06": "under 1e-24", "DD-r²SCAN": "under 1e-24", "HISS": "under 1e-24", "r²SCAN": "under 1e-24"}, "in_HSE06": {"coupling_eV_per_u½Å": 0.0052, "coupling_taken_at": "C_O–Ta_Hf(+3)", "Sommerfeld_factor_at_300_K": 6.9e-06}}, "agreement_between_methods": {"the_level_lies": {"in the gap's upper half": "HSE06, DD-r²SCAN, HISS and r²SCAN"}, "the_lower_barrier_on_the_curves_is": {"the electron's": "HSE06, DD-r²SCAN, HISS and r²SCAN"}, "the_electron's_capture_is": {"inverted": "HSE06, DD-r²SCAN, HISS and r²SCAN"}, "the_hole's_capture_is": {"inverted": "HSE06, DD-r²SCAN, HISS and r²SCAN"}, "range_of_λ_among_the_hybrids_as_percent_of_its_mean": 7}, "atoms_in_HSE06": {"orbital_that_takes_the_carrier": "By Löwdin's projections at x = 0.5 and one k-point, which can make like atoms differ, it has 72% on Ta1 (mostly d), and 1% on the half of the atoms that is furthest from the defect.", "bonds_and_near_distances_that_change_most_Å_from_+3_to_+2": ["O6–Hf3 2.417 → 2.313", "O6–Ta1 2.024 → 2.119", "O4–Ta1 1.977 → 2.070", "Hf4–O4 2.304 → 2.217", "Hf2–O1 2.338 → 2.254", "Hf5–O1 2.540 → 2.463"], "columns": "atom | place at x = 0, in Å from the defect's middle | move to x = 1, in Å | moments at x = 0 and 1, in μB | Bader charges likewise", "nearest_atoms": ["Ta1 | -0.88 -0.50 -0.06 | 0.03 0.04 0.00 | 0.00 0.69 | 2.83 2.42", "C1 | 0.88 0.50 0.06 | 0.05 -0.01 -0.05 | 0.00 0.01 | 0.03 -0.05", "O1 | 1.17 -0.96 0.06 | 0.09 -0.01 0.04 | 0.00 0.02 | -1.20 -1.22", "O2 | 0.44 0.54 1.48 | 0.02 0.03 -0.03 | 0.00 0.02 | -1.23 -1.23", "O3 | -1.20 -1.88 -1.40 | -0.03 -0.01 -0.04 | 0.00 0.03 | -1.36 -1.38", "O4 | -2.08 0.69 0.96 | -0.08 0.02 0.07 | 0.00 0.04 | -1.36 -1.40", "O5 | -1.55 0.62 -1.59 | -0.07 0.02 -0.04 | 0.00 0.04 | -1.38 -1.40", "O6 | -1.52 -1.91 1.24 | -0.06 -0.06 -0.02 | 0.00 0.03 | -1.38 -1.40", "Hf1 | 2.50 2.18 -0.36 | 0.00 0.00 0.00 | 0.00 0.00 | 2.72 2.71", "O7 | 3.18 0.72 1.04 | 0.02 0.01 0.00 | 0.00 0.00 | -1.38 -1.38", "Hf2 | 2.05 -0.81 2.22 | -0.01 0.00 -0.01 | 0.00 0.01 | 2.77 2.76", "Hf3 | -2.78 -3.09 -0.45 | 0.02 0.03 0.01 | 0.00 0.01 | 2.77 2.77", "Hf4 | -3.20 -0.86 2.24 | 0.02 0.01 -0.02 | 0.00 0.01 | 2.77 2.77", "Hf5 | 2.46 -3.07 -0.51 | -0.01 0.03 0.01 | 0.00 0.00 | 2.78 2.78"]}, "curves_in_HSE06": {"columns": "x | Q in u½Å | the cell's energy in eV above its own minimum, of C_O–Ta_Hf(+3) | of C_O–Ta_Hf(+2). Brackets mark a point that the curve leaves out, as one charge's electrons are changing their state there or before it, and a dash one that wasn't obtained.", "points": ["-1.86 | -3.54 | 2.607 | –", "-1.38 | -2.62 | 1.407 | –", "-0.91 | -1.74 | 0.606 | (1.838)", "-0.45 | -0.85 | 0.144 | (1.320)", "0.00 | 0.00 | 0.000 | 0.650", "0.25 | 0.48 | 0.044 | 0.367", "0.50 | 0.95 | 0.174 | 0.164", "0.75 | 1.43 | 0.388 | 0.041", "1.00 | 1.90 | 0.683 | 0.000", "1.46 | 2.78 | 1.436 | 0.139", "1.96 | 3.73 | 2.536 | 0.598", "2.47 | 4.70 | 3.965 | 1.397", "3.01 | 5.73 | 5.788 | 2.596"]}, "host_crystal": {"primitive_cell_Å": ["5.1136 0.0000 -0.0068", "0.0000 5.1816 0.0000", "-0.8647 0.0000 5.2237"], "supercell_matrix": [[-1, 2, -1], [1, 2, 1], [2, -1, -1]], "nearest_image_Å": 12.4, "means_over_directions_in_r²SCAN": {"optical_permittivity": 4.55, "static_permittivity": 17.6, "mean_longitudinal_optical_phonon_meV": 83}, "masses_of_one_band_and_valley_in_HSE06": {"electron": {"density_of_states": 1.6, "harmonic_mean": 1.3}, "hole": {"density_of_states": 3.1, "harmonic_mean": 2.7}}}, "notes_on_the_results": {"notes_with_values_in_HSE06_unless_they_name_another_method": ["This C_O–Ta_Hf(+2) lies 1.55 eV above the lowest that was found at that charge, and so is metastable. The level between the two charges' lowest states is at 2.52 eV from the valence band's edge."]}, "run_times": ["HSE06 relaxation and search for lower electronic states in our DFT code, 4 runs (144 atoms): 36 to 45 s each on one H100.", "HSE06 in our DFT code: both charges' relaxations, the points of both curves, and the searches for lower electronic states (144 atoms): 271 s on one H100.", "HSE06 relaxation of the perfect supercell, and band edges in the primitive cell, in our DFT code (144 atoms): 19 s on one H200.", "HSE06 electron–phonon couplings with the band edges in our DFT code (144 atoms): 171 s on one H100.", "DD-r²SCAN in our DFT code: both charges' relaxations, the points of both curves, and the searches for lower electronic states (144 atoms): 351 s on one H100.", "DD-r²SCAN relaxation of the perfect supercell, and band edges in the primitive cell, in our DFT code (144 atoms): 17 s on one H200.", "HISS in our DFT code: both charges' relaxations, the points of both curves, and the searches for lower electronic states (144 atoms): 351 s on one H100.", "HISS relaxation of the perfect supercell, and band edges in the primitive cell, in our DFT code (144 atoms): 49 s on one H200.", "r²SCAN in our DFT code: both charges' relaxations, the points of both curves, and the searches for lower electronic states (144 atoms): 1,270 s on 32 vCPUs (AMD EPYC 9755).", "r²SCAN relaxation of the perfect supercell, and band edges in the primitive cell, in our DFT code (144 atoms): 20 s on 32 vCPUs (AMD EPYC)."]}